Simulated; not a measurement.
{"formula": "YRuAl3", "space_group": "Pm-3m", "property": "electric field gradients and quadrupole couplings", "method": {"name": "r²SCAN", "program": "dft", "known_error": "In our tests on 74 crystals, 83 quadrupole couplings of various elements lay typically 10% from the measured ones, and within 25% four times in five, though small ones can be far off."}, "notes": ["The gradients are for atoms at rest. Vzz is the tensor's principal value of largest size. A coupling is the size of eQVzz/h, for the isotope's tabulated quadrupole moment Q (Stone, IAEA, INDC(NDS)-0833, 2021). A site's number counts its element's sites in the structure's order."], "caution": "Some of these results are doubtful; see the notes after them.", "structure": {"cell": {"a": 6.411}, "sites": [["Y", "3c", 0, 0.5, 0.5], ["Ru", "3d", 0.5, 0, 0], ["Al", "1b", 0.5, 0.5, 0.5], ["Al", "8g", 0.2089, 0.2089, 0.2089]], "relaxed_in": "r²SCAN", "starting_structure": "a calculated one from the Alexandria database"}, "values": {"sites": {"Y": {"Vzz_1e21_V_per_m2": 9.19, "asymmetry": 0.0}, "Ru": {"Vzz_1e21_V_per_m2": 2.66, "asymmetry": 0.0, "isotope": "101Ru", "quadrupole_coupling_size_MHz": 29.6, "highest_NQR_line_MHz": 8.88}, "Al1": {"Vzz_1e21_V_per_m2": 0.0}, "Al2": {"Vzz_1e21_V_per_m2": 3.93, "asymmetry": 0.0, "Vzz_axis": "along ⟨111⟩", "isotope": "27Al", "quadrupole_coupling_size_MHz": 13.9, "highest_NQR_line_MHz": 4.18}}}, "ground_state": {"method": "r²SCAN", "program": "dft", "energy_above_hull_meV_per_atom": 67, "magnetic_order": "none"}, "notes_on_the_results": {"notes": ["By Löwdin's projections, Al2's p orbital along the axis of Vzz holds 0.61 electrons, and the two across it 0.79 each on average. These counts move charge from anions to cations, so they compare only between sites with like neighbours, and to about 0.03 electron. In our tests an imbalance of under 0.2 electron followed the gradient poorly.", "At Y and Ru, a coarser mesh of k-points may change the gradient by up to a quarter, or by 0.04 × 10²¹ V/m² where it is small."]}, "run_times": {"this_property": ["r²SCAN single point with electric field gradients, 2 runs (15 atoms): 11 s (500 k-points) and 14 s (686 k-points) on 4 vCPUs.", "r²SCAN single point (15 atoms, 500 k-points): 16 s on 4 vCPUs (AMD EPYC).", "Together these used 2.7 vCPU-minutes."]}}